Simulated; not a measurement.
{"formula": "YSbI6", "space_group": "C2", "property": "orbital make-up of the electronic states", "method": {"name": "r²SCAN+rVV10, with Löwdin's projections of the states", "program": "our DFT code", "known_error": "In our tests on 61 crystals, our DFT code and VASP agreed within 0.05 eV on a centre and 1 point on a share nine times in ten, but another choice of orbitals often changes a share by 10 to 60% of itself, and typically moves a centre by 0.1 eV, or by 0.3 for an early metal's d and 0.7 for a metal's p."}, "notes": ["Our DFT code projects the states on free atoms' orbitals, made orthogonal by Löwdin's method, and our own script averages over energy, so counts and shares are approximate.", "A shell's centre is the mean energy of the middle 80% of its filled states, over all its element's atoms, and its marks are the means around their 10% and 90% points. Its count includes its share of the bonds, so a formally empty shell has one too.", "Energies are from the valence-band top, and states are counted down to −17 eV. A shell may have gaps between its marks, so its centre is a mean and needn't be a level. Weight in a distant band can pull a mark far out, and the centre too.", "The shares of the highest filled and the lowest empty state are means over any states that are degenerate with them. Those within 0.3 eV can differ, since a flatter band nearby can outweigh that state.", "The rest of the states lies in shells that aren't named, such as most elements' outer s, or in no orbital, as between the atoms. Most metals' empty p shells aren't projected on, so their neighbours' counts and shares take in part of that weight.", "The d shell of Y is wide enough to take in part of the neighbours' states, so its weight in the filled states can be too high.", "These states are calculated without spin–orbit coupling, which would split I 5p and Sb 5p.", "The remaining notes are on the crystal's structure and ground state.", "The gap of a halide in r²SCAN+rVV10 is typically 25 to 35% too narrow, by our tests.", "With spin–orbit coupling a gap in r²SCAN+rVV10 is usually too narrow, so it needn't be nearer the real one than the gap without."], "values": {"filled_shells": {"Y 4d": {"electrons_per_atom": 1.8, "centre_eV": null, "lower_mark_eV": null, "upper_mark_eV": -0.9}, "Sb 5s": {"electrons_per_atom": 2.0, "centre_eV": -8.03, "lower_mark_eV": -12.2, "upper_mark_eV": -0.5}, "Sb 5p": {"electrons_per_atom": 2.4, "centre_eV": null, "lower_mark_eV": null, "upper_mark_eV": -2.5}, "I 5p": {"electrons_per_atom": 5.3, "centre_eV": -1.67, "lower_mark_eV": -3.4, "upper_mark_eV": -0.6}}, "shares_within_0.3_eV_of_the_valence_band_top_percent": {"I 5p": 82, "Sb 5s": 14, "Y 4d": 3, "the rest": 1}, "shares_within_0.3_eV_of_the_conduction_band_bottom_percent": {"Sb 5p": 53, "I 5p": 28, "Y 4d": 11, "the rest": 8}, "shares_of_the_highest_filled_state_percent": {"I 5p": 83, "Sb 5s": 14, "Y 4d": 3, "the rest": 1}, "shares_of_the_lowest_empty_state_percent": {"Sb 5p": 56, "I 5p": 29, "Y 4d": 7, "the rest": 8}}, "structure": {"cell": {"a": 7.488, "b": 12.961, "c": 7.375, "beta": 109.59}, "sites": [["Y", "2a", 0, 0, 0], ["Sb", "2a", 0, 0.3333, 0], ["I", "4c", 0.2416, 0.1663, 0.2548], ["I", "4c", 0.2477, 0.3364, 0.7498], ["I", "4c", 0.248, 0.9967, 0.7494]], "relaxed_in": "r²SCAN+rVV10", "starting_structure": "a calculated one from the Open Quantum Materials Database"}, "ground_state": {"method": "r²SCAN+rVV10", "program": "our DFT code", "energy_above_hull_meV_per_atom": 3, "magnetic_order": "none"}, "notes_on_the_results": {"notes": ["Part of Y 4d lies far down, among the s bands, which pull its lower mark down to −10.4 eV, and can pull its centre too, which comes out at −2.68 eV, so neither is given as a value.", "Part of Sb 5p lies far down, among the s bands, which pull its lower mark down to −9.9 eV, and can pull its centre too, which comes out at −3.89 eV, so neither is given as a value."]}, "run_times": {"this_property": ["Our DFT code, r²SCAN+rVV10 single point with density of states (8 atoms, 4×4×4 k-mesh, 648-point k-mesh for the density of states): 54 s on 16 vCPUs (Intel Xeon)."]}}